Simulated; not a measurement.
{"formula": "BaTiS3", "space_group": "P6_3/mmc", "property": "surface energy and work function", "of": {"face": "(1 1 -2 1)", "terminations": ["BaS (out of BaS3), with Ti at 0.73 Å beneath it as cut", "2 S (out of BaS3), with Ti at 0.73 Å beneath it as cut"]}, "method": {"name": "r²SCAN on a slab", "program": "dft", "known_error": "In our r²SCAN tests, work functions were 0.2 eV too low on average and up to 0.7 (37 faces of 16 crystals), and five elements' mean surface energies within 21% of measurement; compounds' are untested."}, "notes": ["The surface stress is rough: in our test on one face of a metal, it went from 0.8 to 1.9 N/m with the mesh and the thickness.", "The cut shares one plane's atoms unevenly between the two sides, and a face that ends in a whole plane can have very different values.", "The cut breaks 20.2 Ba–S (3.39 to 3.53 Å), 3.8 Ti–S (2.43 Å) and 1.3 Ti–Ti (2.92 Å) bonds per nm², for the two new faces together.", "The slab's two sides differ, so its energy and stress are their means, and any pair of numbers is in the order of the terminations.", "The slab is bare and stoichiometric. A learned potential (PET-OMat) chose its cut and starting positions, from which r²SCAN relaxed it, with its middle held. A reconstruction may have been missed, and no other thickness was tried.", "The remaining notes are on the crystal's structure and ground state.", "A real form can lie above another if it is made at high pressure or temperature. DFT can also misrank two forms, as r²SCAN puts rutile above anatase, and hcp Co above bcc."], "caution": "Some of these results are doubtful; see the notes after them.", "structure": {"cell": {"a": 6.779, "c": 5.843}, "sites": [["Ba", "2c", "1/3", "2/3", 0.25], ["Ti", "2a", 0, 0, 0], ["S", "6h", 0.8351, 0.6702, 0.25]], "relaxed_in": "r²SCAN", "starting_structure": "a calculated one from the Materials Project", "slab": {"atoms": 40, "thickness_A": 11.7, "surface_cell": {"a": 8.95, "b": 8.95, "gamma": 82.0}}}, "values": {"mean_surface_energy_J_per_m2": 0.41, "work_function_eV": null, "mean_tensile_surface_stress_averaged_over_directions_N_per_m": 0.8, "outer_atoms_move_out_from_slab_middle_A": [{"Ba": -0.47, "S": 0.01}, {"S": {"least": -0.01, "greatest": 0.58}}]}, "ground_state": {"method": "r²SCAN", "program": "dft", "energy_above_hull_meV_per_atom": 13, "magnetic_order": "none"}, "notes_on_the_results": {"notes": ["The crystal has next to no gap, but the slab has one of 0.43 eV, and its Fermi level is taken at the middle of that. So its levels are unreliable, and aren't given as values.", "Relaxing forms new S–S bonds of 2.09 Å.", "It moves S atoms by up to 1.7 Å, so the values are of a face that has rearranged, and may no longer end as it was cut.", "Relaxed in a learned potential, the crystal itself gains a little by distorting, which may have lowered this surface energy by up to 0.03 J/m².", "Another cut of this face gives 0.43 J/m², as the mean of its two sides.", "The remaining notes are on the crystal's structure and ground state.", "The crystal lies 13 meV per atom above another structure of this formula, one from Alexandria in space group Cc.", "The ground state's bands, in r²SCAN, touch or overlap only slightly, and that functional can close a real gap."]}, "run_times": {"this_property": ["The learned potential PET-OMat, first guess at the structure, which DFT may not use (10 atoms): 11 s on 4 vCPUs (AMD EPYC).", "The learned potential PET-OMat, screening and relaxations of candidate slabs, 4 runs (at most 112 atoms): from 43 s (1 face) to 5.0 min (12 faces) on 16 vCPUs (AMD EPYC), summing to 9.7 min.", "r²SCAN relaxation in a fixed cell, 5 runs (cell with vacuum): from 88 s (30 atoms, 36 k-points, 7 steps) to 5.7 min (60 atoms, 12 k-points, 8 steps) on 16 vCPUs (Intel Xeon), summing to 15 min.", "r²SCAN single point, 7 runs: from 29 s (10 atoms, 1,127 k-points) to 2.9 min (40 atoms, 49 k-points, cell with vacuum) on 16 vCPUs (Intel Xeon), summing to 13 min.", "r²SCAN single point, 2 runs (10 atoms): 37 s (1,024 k-points) and 74 s (896 k-points) on 4 vCPUs (AMD EPYC).", "r²SCAN single point with band energies, 5 runs (cell with vacuum): from 76 s (30 atoms, 64 k-points, bands at 13 k-points) to 2.8 min (40 atoms, 49 k-points, bands at 20 k-points) on 16 vCPUs (Intel Xeon), summing to 11 min.", "Together these used 13 vCPU-hours.", "These runs were for 5 cuts of its faces together."]}}